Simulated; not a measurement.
{"formula": "Sc2CoAuC", "space_group": "P4/mmm", "property": "plasma frequency and Fermi velocity", "method": {"name": "r²SCAN", "program": "The DFT code and BoltzTraP2 26.3.1", "known_error": "In our tests on 28 metals, its plasma frequencies missed the measured ones by 13% in the median and were mostly too high, most of all in the magnets Fe and FeSn, at 1.7 and 2.6 times the measured."}, "notes": ["BoltzTraP2 interpolated the bands from 2145 irreducible k-points. The sums over the Fermi surface are at 300 K, without spin–orbit coupling. The plasma frequency is Drude's, unscreened. All electrons are taken to have one mean free path λ, which isn't calculated. Correlations that make electrons heavier are left out.", "These are the figures of the magnetic order that is given, and can change much with that order.", "The remaining notes are on the crystal's structure and ground state.", "r²SCAN can give a metal moments that are too large, or that the real one lacks, and can choose the wrong order."], "values": {"plasma_frequency_eV": 3.23, "rms_fermi_velocity_1e5_m_per_s": 3.7, "resistivity_times_mean_free_path_1e-16_ohm_m2": 19.6, "lowest_plasma_frequency_eV": 3.09, "highest_plasma_frequency_eV": 3.29, "resistivity_times_mean_free_path_along_best_axis_1e-16_ohm_m2": 19.5, "resistivity_times_mean_free_path_along_worst_axis_1e-16_ohm_m2": 19.7}, "structure": {"cell": {"a": 4.606, "c": 3.609}, "sites": [["Sc", "2e", 0, 0.5, 0.5], ["Co", "1a", 0, 0, 0], ["Au", "1c", 0.5, 0.5, 0], ["C", "1b", 0, 0, 0.5]], "relaxed_in": "r²SCAN", "starting_structure": "a calculated one from the Open Quantum Materials Database"}, "ground_state": {"method": "r²SCAN", "program": "dft", "energy_above_hull_meV_per_atom": 0, "magnetic_order": "antiferromagnetic"}, "notes_on_the_results": {"notes": ["The plasma frequency is 3.29 eV in the ab plane and 3.09 along c, with a root mean square of 3.23. On their own k-mesh, these sums have 0.45 states per eV and atom at the Fermi level.", "The resistivity times λ is 19.5 × 10⁻¹⁶ Ω m² in the ab plane and 19.7 along c, with a harmonic mean of 19.6."]}, "run_times": {"this_property": ["r²SCAN single point with band energies, 13 runs (10 atoms, 576 k-points, spin-polarised): from 12 s (bands at 60 k-points) to 85 s (bands at 537 k-points) on 16 vCPUs (AMD EPYC), summing to 8.1 min.", "BoltzTraP2, band interpolation and Boltzmann transport, 5 runs (10 atoms, 14 bands): from 5 s (60 irreducible k-points) to 43 s (2,145 irreducible k-points) on 4 vCPUs (AMD EPYC), summing to 70 s.", "Together these used 2.2 vCPU-hours."]}}